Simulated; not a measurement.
{"formula": "EuMoO4F", "space_group": "P2_1/c", "property": "surface energy and band edges", "of": {"face": "(1 0 0)", "termination": "O, with half a plane of O at 1.15 Å, Mo at 1.50 Å, O at 2.09 Å and O at 2.58 Å beneath it as cut"}, "method": {"name": "r²SCAN on a slab, with HSE06 for the band edges that are marked so", "program": "dft", "known_error": "Magnets with a gap are untested, and on ten faces of other crystals ionisation energies were on average 0.8 eV too low in r²SCAN and 0.4 eV off in HSE06, and up to 1.7 and 1.1 too low."}, "notes": ["The slab was started in the crystal's magnetic order, and no other was tried at the face.", "Its f electrons can settle in other orbitals than the crystal's, which isn't checked directly. In our tests that moved a metal's surface energy by about 0.1 J/m², and made an oxide's far too high.", "The band edges are the crystal's own, and leave out the face's states in the gap.", "The moments are sizes, for each element's outermost atoms, however deep those lie. Each is within a sphere whose radius is about 0.4 of its atom's shortest bond, so a change in that bond at the face changes the value by that alone.", "The cut isn't flat, but goes round some atoms.", "The cut breaks 9.5 Eu–O (2.41 to 2.42 Å) bonds per nm², for the two new faces together.", "The slab's atoms weren't shaken in DFT, so any distortion that orders the orbitals at the face may have been missed. In our tests with a U on six faces whose ions have a choice of orbitals, shaking lowered two surface energies, by 12 and 23%.", "The slab is bare and stoichiometric. A learned potential (PET-OMat) chose its cut and starting positions, from which r²SCAN relaxed it, with its middle held. A reconstruction may have been missed.", "The remaining notes are on the crystal's structure and ground state.", "r²SCAN puts Eu's filled 4f levels too high, which narrows the gap of a compound of divalent Eu or closes it, and its volume can be 5% too small. It also binds trivalent Eu too weakly, by about 0.6 eV for each Eu atom beyond its usual error, in our test against measurement.", "Beside the open 4f shell of trivalent Ce, Eu or Yb, the gap in r²SCAN usually opens at the 4f levels, and was 4 to 8 times too narrow in our tests on five oxides.", "r²SCAN can choose the wrong magnetic order, or give one to a crystal that really has none."], "caution": "The crystal's structure or ground state is in some doubt; see the notes after the results.", "structure": {"cell": {"a": 5.287, "b": 12.452, "c": 6.737, "beta": 112.89}, "sites": [["Eu", "4e", 0.1373, 0.0541, 0.2982], ["Mo", "4e", 0.424, 0.1423, 0.8699], ["O", "4e", 0.2039, 0.0636, 0.9638], ["O", "4e", 0.2673, 0.6558, 0.411], ["O", "4e", 0.3047, 0.2275, 0.2896], ["O", "4e", 0.4969, 0.071, 0.6648], ["F", "4e", 0.0387, 0.5985, 0.9554]], "relaxed_in": "r²SCAN", "starting_structure": "a calculated one from the Materials Project", "slab": {"atoms": 140, "thickness_A": 24.4, "surface_cell": {"a": 6.74, "b": 12.45, "gamma": 90.0}}}, "values": {"surface_energy_J_per_m2": 0.52, "ionisation_energy_eV": 9.06, "electron_affinity_eV": 8.28, "ionisation_energy_hse06_eV": 10.25, "electron_affinity_hse06_eV": 6.66, "gap_at_face_eV": 0.27, "filled_surface_states_above_valence_top_eV": 0.51, "tensile_surface_stress_averaged_over_directions_N_per_m": 0.9, "outer_atoms_move_out_from_slab_middle_A": {"O": 0.02}, "moment_within_spheres_of_topmost_atoms_μB": {"Eu": 5.93}, "their_moment_within_spheres_in_the_crystal_μB": {"Eu": 5.91}}, "ground_state": {"method": "r²SCAN", "program": "dft", "energy_above_hull_meV_per_atom": 0, "magnetic_order": "ferromagnetic", "kind_of_order_is_decided_in_this_method": false}, "notes_on_the_results": {"notes": ["The remaining notes are on the crystal's structure and ground state.", "Its Eu has a moment of about 6 μB, which marks it as trivalent, or nearly so. The real trivalent ion has no moment in its ground state, since its orbital moment, which is left out here, cancels its spin. r²SCAN also puts its one empty majority-spin 4f level at or just above the Fermi level, which closes any real gap or makes it far too narrow.", "The magnetic order is undecided, since the lowest states are too close to rank with confidence.", "The gap depends on the order: in r²SCAN and on the same k-points, another state, with opposed spins and no net moment, has a gap that is 0.09 eV wider."]}, "run_times": {"this_property": ["The learned potential PET-OMat, first guess at the structure, which DFT may not use (28 atoms): 12 s on 4 vCPUs (Intel Xeon).", "The learned potential PET-OMat, screening and relaxations of candidate slabs, 5 runs: from 2.3 min (at most 96 atoms, 1 face) to 14 min (at most 96 atoms, 11 faces) on 16 vCPUs (AMD EPYC), summing to 28 min.", "r²SCAN relaxation in a fixed cell, 6 runs (spin-polarised, cell with vacuum): from 67 s (28 atoms, 20 k-points, 6 steps) to 7.7 min (140 atoms, 8 k-points, 7 steps) on 16 vCPUs (Intel Xeon), summing to 26 min.", "r²SCAN single point, 12 runs (spin-polarised): from 36 s (28 atoms, 12 k-points, cell with vacuum) to 6.6 min (140 atoms, 15 k-points, cell with vacuum) on 16 vCPUs (Intel Xeon), summing to 32 min.", "r²SCAN single point with band energies, 4 runs (spin-polarised): from 22 s (28 atoms, 48 k-points, bands at 1 k-point) to 25 min (140 atoms, 15 k-points, bands at 14 k-points, cell with vacuum) on 16 vCPUs (Intel Xeon), summing to 38 min.", "r²SCAN single point with band energies (28 atoms, 18 k-points, bands at 1 k-point, spin-polarised): 42 s on 4 vCPUs (Intel Xeon).", "HSE06 single point with band energies (28 atoms, 18 k-points, bands at 4 k-points, spin-polarised): 2.2 min on 16 vCPUs (Intel Xeon).", "HSE06 single point, 3 runs (spin-polarised, cell with vacuum): from 3.7 min (28 atoms, 12 k-points) to 30 min (84 atoms, 6 k-points) on 16 vCPUs (Intel Xeon), summing to 50 min.", "Together these used 47 vCPU-hours.", "These runs were for 3 cuts of its faces together."]}}